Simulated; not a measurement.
{"formula": "C11H15BF2", "space_group": "P-1", "property": "refractive index and optical absorption", "method": {"name": "r²SCAN+rVV10 by independent particles, moved to HSE06's gap, without excitons, local fields, phonons or spin–orbit coupling", "program": "dft", "known_error": "In our tests on three crystals of molecules or rare-gas atoms the refractive index was 6 to 9% too high, partly because their relaxed cells are denser than the measured ones."}, "notes": ["Local fields, which are strong in a molecule or a molecular ion, would lower the index most along its bonds, and can halve the birefringence.", "The onsets rest on HSE06's gap, which is too narrow in such crystals, and leave out excitons, which lower a real edge and so take back much of that error, or reverse it. In our two tests, that gap lay 0.3 and 0.4 eV above the measured edge of absorption.", "Coordinates of k are in the reciprocal axes of the conventional cell.", "The remaining notes are on the crystal's structure and ground state.", "In a crystal of molecules, the gap in r²SCAN+rVV10 was typically 35 to 45% narrower than by G₀W₀ in our tests."], "caution": "The crystal's structure or ground state is in some doubt; see the notes after the results.", "values": {"refractive_index_at_long_wavelengths": 1.71, "electronic_permittivity": 2.94, "refractive_index_at_589_nm": 1.75, "refractive_index_at_589_nm_by_polarisation": {"at 50° from a": 1.55, "at 8° from b": 1.84, "at 44° from a": 1.85}, "birefringence_at_long_wavelengths": 0.257, "birefringence_at_589_nm": 0.297, "abbe_number": 25, "onset_of_direct_absorption_at_1_per_μm_eV": 4.43, "onset_above_band_gap_eV": 0.23, "onset_of_direct_absorption_at_10_per_μm_eV": 4.7, "direct_absorption_at_589_nm_per_μm": 0, "efficiency_of_an_ideal_solar_cell_0.5_μm_thick_by_direct_absorption_percent": 0.0}, "structure": {"cell": {"a": 5.672, "b": 8.977, "c": 10.57, "alpha": 67.92, "beta": 85.69, "gamma": 71.64}, "sites": [["C", "2i", 0.0739, 0.3942, 0.2219], ["C", "2i", 0.0764, 0.8954, 0.7133], ["C", "2i", 0.1003, 0.1365, 0.1873], ["C", "2i", 0.1117, 0.6331, 0.6846], ["C", "2i", 0.1684, 0.5422, 0.192], ["C", "2i", 0.1654, 0.0466, 0.6802], ["C", "2i", 0.1756, 0.2812, 0.1551], ["C", "2i", 0.1819, 0.7802, 0.6493], ["C", "2i", 0.2421, 0.5049, 0.6224], ["C", "2i", 0.3685, 0.3166, 0.0522], ["C", "2i", 0.3705, 0.814, 0.5432], ["H", "2i", 0.0896, 0.1175, 0.7456], ["H", "2i", 0.0844, 0.6464, 0.0967], ["H", "2i", 0.1163, 0.1334, 0.5739], ["H", "2i", 0.1321, 0.5922, 0.2731], ["H", "2i", 0.2271, 0.38, 0.6826], ["H", "2i", 0.1682, 0.5418, 0.5183], ["H", "2i", 0.305, 0.4469, 0.9788], ["H", "2i", 0.3343, 0.9492, 0.4875], ["H", "2i", 0.369, 0.5063, 0.1805], ["H", "2i", 0.3683, 0.0076, 0.6924], ["H", "2i", 0.4396, 0.4922, 0.6153], ["H", "2i", 0.3687, 0.7581, 0.468], ["H", "2i", 0.4134, 0.2343, -0.0056], ["H", "2i", 0.4401, 0.2367, 0.4107], ["H", "2i", 0.458, 0.6987, 0.8983], ["B", "2i", 0.2201, 0.007, 0.1187], ["F", "2i", 0.227, 0.0476, 0.9835], ["F", "2i", 0.328, 0.8437, 0.1909]], "relaxed_in": "r²SCAN+rVV10", "starting_structure": "a measured one from the Crystallography Open Database"}, "ground_state": {"method": "r²SCAN+rVV10", "program": "dft", "energy_above_hull_meV_per_atom": 67, "magnetic_order": "none"}, "notes_on_the_results": {"notes": ["Every transition is moved up by 0.74 eV, which makes the least direct gap 4.33 eV, as in HSE06. The band gap in HSE06 is 4.20 eV, and without phonons nothing is absorbed between the two.", "The transition across r²SCAN+rVV10's least direct gap, at the zone-boundary point k = (0, 0.5, 0.5), is forbidden or nearly so: its Kane energy 2|p|²/m is under 0.01 eV. The first transition at that point whose mean Kane energy is 1 eV or more lies 0.77 eV higher.", "Some polarisation reaches 1 per μm at 4.41 eV, and at 5.51 eV all of them do, a spread of 1.10 eV. The first polarisation lies at 35° from a and the last at 49° from c, 85° apart.", "Up to 11 eV, the mean ε₂, smoothed by 0.1 eV, has peaks of 3.0 at 5.0 eV and 5.9 at 5.6 eV.", "The remaining notes are on the crystal's structure and ground state.", "Its volume ends 8% smaller and its cell's a ends 6% shorter than in the measured structure from which it began. The calculation leaves out thermal and zero-point expansion."]}, "run_times": {"this_property": ["HSE06 single point with band energies (58 atoms, 18 k-points, bands at 7 k-points): 27 s on 16 vCPUs (AMD EPYC).", "r²SCAN+rVV10 single point with independent-particle optics (58 atoms, 48 k-points, 24-point k-mesh for the optics, 202 bands, k·p interpolation between the k-points): 40 s on 16 vCPUs (AMD EPYC).", "r²SCAN+rVV10 single point with independent-particle optics (58 atoms, 48 k-points, 1 k-point for the optics, 83 empty bands): 22 s on 16 vCPUs (AMD EPYC).", "Together these used 24 vCPU-minutes."]}}